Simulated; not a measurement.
{"formula": "Pm2(CN2)S2", "space_group": "C2/m", "property": "effective masses", "method": {"name": "r²SCAN without spin–orbit coupling or phonons, as the bare bands' conductivity masses, averaged over each edge's carriers at 300 K", "program": "Our DFT code and BoltzTraP2 26.3.1", "known_error": "We have no test with 4f electrons in the core, and in our tests against HSE06 with spin–orbit coupling, r²SCAN's mean masses were 8% off for the electrons of 12 semiconductors and 13% off for the holes of nine, which were mostly too light."}, "notes": ["A carrier's mass is the harmonic mean over directions.", "The distance to the next band is the least at one k-point, among the states within 0.1 eV of the edge.", "Real 4f levels, which are left out, can lie within the gap, and then take the place of a band edge.", "Coordinates of k are in the reciprocal axes of the conventional cell.", "The remaining notes are on the crystal's structure and ground state.", "Pm is calculated as trivalent, with its 4f electrons held in the core, so their moment and levels are left out. Its PAW file is pslibrary's, regenerated with an added f projector that was set by agreement with VASP.", "The gap in r²SCAN is usually too narrow, but the 4f levels that are left out, above all Pr's and Tb's, can really lie inside a wide gap, and make the real one narrower still."], "structure": {"cell": {"a": 9.243, "b": 4.136, "c": 6.955, "beta": 98.53}, "sites": [["Pm", "4i", 0.3184, 0, 0.2531], ["C", "2a", 0, 0, 0], ["N", "4i", 0.1202, 0, 0.9451], ["S", "4i", 0.3724, 0, 0.661]], "relaxed_in": "r²SCAN", "starting_structure": "a calculated one from the Alexandria database"}, "values": {"electron_mass_mₑ": 1.1, "electron_masses_by_direction_mₑ": {"at 10° from a": 0.81, "along b": 1.3, "at 10° from the normal to the ab plane": 1.4}, "electron_density_of_states_mass_mₑ": 3.2, "effective_density_of_conduction_states_at_300_K_per_cm3": 1.5e+20, "conduction_bottom_at": "near k = (0.73, 0.25, 0.28)", "distance_to_the_next_conduction_band_eV": 0.62, "hole_mass_mₑ": 1.5, "hole_masses_by_direction_mₑ": {"at 15° from a": 1.1, "along b": 1.7, "at 15° from the normal to the ab plane": 2.1}, "hole_density_of_states_mass_mₑ": 4.0, "effective_density_of_valence_states_at_300_K_per_cm3": 2e+20, "valence_top_at": "zone-boundary point k = (1, 0, 0)", "distance_to_the_next_valence_band_eV": 0.11}, "ground_state": {"method": "r²SCAN", "program": "our DFT code", "energy_above_hull_meV_per_atom": 0, "magnetic_order_without_4f_moments": "none"}, "run_times": {"this_property": ["Our DFT code, r²SCAN single point with band energies, 2 runs (7 atoms, 72 k-points): 6 s (bands at 2 k-points) and 13 s (bands at 113 k-points) on 4 vCPUs (Intel Xeon).", "Our DFT code, r²SCAN single point with band energies, 4 runs (7 atoms, 72 k-points): from 5 s (bands at 249 k-points) to 11 s (bands at 320 k-points) on 16 vCPUs (Intel Xeon), summing to 29 s.", "BoltzTraP2, band interpolation and Boltzmann transport (7 atoms, 4 bands, 610 irreducible k-points): 8 s on 4 vCPUs (AMD EPYC).", "Together these used 9.5 vCPU-minutes."]}}